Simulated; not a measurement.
{"material": "amorphous Si₂Tb₂O₇ on monolayer WSe₂", "family": "amorphous insulators on monolayer channels", "design": {"channel": "WSe2", "host": "Si", "guest": "Tb", "share": 0.5, "nitrogen": 0}, "what": "one cell of amorphous Si₂Tb₂O₇", "formula": "Tb20O70Si20", "method": "Quenched from the melt with the learned potential PET-MAD, which also gave the vibrations, and relaxed with its cell in r²SCAN (our DFT code). The gap with vibrations is from one snapshot, so its difference from the gap at rest is noisy. A gap is at Γ. It passes over one filled level for every 20 anions, and up to as many empty ones that are spread over fewer than ten atoms. The optical permittivity is from r²SCAN in VASP.", "check_against_measurements": {"summary": "This method failed its check, against 20 barriers for holes by photoemission on MoS₂ and WS₂ of one or more layers. A change of insulator was 1.31 eV off (root mean square), where 0.5 was allowed and predicting no change gives 1.28. The values were 1.0 eV off, and the worst, one each of TiO₂ and ZnO, 2.5 eV. Three changes of channel on silica were 0.95 eV off, against 0.57. Six conduction edges by internal photoemission were from 0.4 eV too low to 1.4 eV too high. These figures are from before hydrogen was tethered to the anions in the melt. The channel's gap, which the barrier for electrons subtracts, is unchecked, as are the density, the permittivity and the bonds.", "properties": {}}, "known_limit": "Where our DFT code holds a lanthanide's 4f shell in the core, it uses pslibrary's PAW files with an added f projector. That projector was set by agreement with VASP, so a repeat in VASP isn't wholly independent.", "caveats": ["The learned potential treated Tb as Y. DFT has Tb with its 4f shell in the core, so the edges leave out any 4f levels.", "By our own rule, a cell is partly crystallised if its cations' strongest Bragg peak is over half a perfect crystal's. Glassy ones have 0.15 to 0.4 of it, and some lie between.", "The hybrid's gaps of these glasses can miss those of real films by about 2 eV either way. Silica's is 9.9 eV against a measured 8.9 (Afanas'ev and Stesmans, 2000)."], "quench_ps": 14.1, "partly_crystallised": false, "density_g_cm3": 5.272, "optical_permittivity_zz": 3.011, "gap_ev": {"r2scan": 4.958, "hse06": 6.003, "dielectric_dependent_pbe0": 7.54, "dielectric_dependent_pbe0_with_vibrations": 7.378}, "cations": {"Si": {"anions_around": 4.05, "median_bond_angstrom": 1.632}, "Tb": {"anions_around": 7.1, "median_bond_angstrom": 2.359}}, "largest_force_left_ev_angstrom": 0.026, "structure_from_learned_potential": {"lattice_angstrom": [[11.54, 0.0, 0.0], [0.0, 11.54, 0.0], [0.0, 0.0, 11.54]], "sites_fractional": [["Si", 0.6228, 0.047, 0.2806], ["O", 0.8271, 0.9586, 0.933], ["O", 0.7319, 0.2163, 0.5046], ["Si", 0.9853, 0.035, 0.6171], ["O", 0.2249, 0.8611, 0.1341], ["O", 0.7812, 0.4324, 0.5475], ["O", 0.0662, 0.3469, 0.6705], ["Tb", 0.4496, 0.9471, 0.4674], ["O", 0.4137, 0.5499, 0.4408], ["O", 0.711, 0.7563, 0.8906], ["O", 0.4924, 0.5975, 0.6647], ["O", 0.1063, 0.0277, 0.2237], ["O", 0.4525, 0.7578, 0.4892], ["O", 0.6326, 0.1703, 0.755], ["Tb", 0.8435, 0.6242, 0.8301], ["Si", 0.9403, 0.9286, 0.4127], ["Tb", 0.1335, 0.172, 0.3513], ["O", 0.5334, 0.3806, 0.9557], ["Si", 0.1431, 0.4601, 0.4664], ["Tb", 0.2281, 0.2362, 0.6371], ["O", 0.7255, 0.1409, 0.2609], ["Si", 0.8434, 0.2196, 0.2433], ["Si", 0.1148, 0.1589, 0.9197], ["O", 0.0634, 0.3534, 0.413], ["Tb", 0.7684, 0.7748, 0.2821], ["O", 0.8197, 0.3605, 0.2621], ["O", 0.7616, 0.8424, 0.1096], ["O", 0.3111, 0.0807, 0.2038], ["O", 0.2491, 0.4152, 0.5421], ["Tb", 0.6882, 0.349, 0.6943], ["Tb", 0.795, 0.1274, 0.8518], ["O", 0.5289, 0.2506, 0.5771], ["O", 0.2872, 0.2066, 0.457], ["O", 0.8886, 0.0113, 0.5167], ["Si", 0.2917, 0.1991, 0.129], ["Si", 0.6671, 0.4146, 0.9476], ["O", 0.0601, 0.1435, 0.5664], ["Tb", 0.9963, 0.7092, 0.5864], ["O", 0.5693, 0.3419, 0.3795], ["O", 0.9245, 0.0429, 0.7403], ["O", 0.862, 0.2662, 0.713], ["Tb", 0.5369, 0.6743, 0.832], ["Si", 0.4881, 0.6876, 0.1381], ["O", 0.1411, 0.6484, 0.0538], ["O", 0.0402, 0.4371, 0.1514], ["Si", 0.2334, 0.9616, 0.2243], ["Si", 0.5015, 0.9572, 0.0575], ["Tb", 0.3402, 0.9768, 0.7933], ["Tb", 0.9124, 0.3926, 0.0283], ["O", 0.4767, 0.8298, 0.1178], ["Si", 0.0043, 0.6851, 0.0742], ["O", 0.1988, 0.5212, 0.3456], ["O", 0.5483, 0.0406, 0.1624], ["Tb", 0.2928, 0.7789, 0.9877], ["Tb", 0.9648, 0.5097, 0.3043], ["Si", 0.1698, 0.9003, 0.5281], ["O", 0.636, 0.9202, 0.3383], ["Tb", 0.3026, 0.6975, 0.3725], ["O", 0.9922, 0.8177, 0.0269], ["O", 0.9586, 0.6768, 0.2101], ["O", 0.2959, 0.906, 0.3436], ["O", 0.1988, 0.8761, 0.8603], ["O", 0.5475, 0.1148, 0.3882], ["O", 0.0397, 0.549, 0.4984], ["O", 0.748, 0.3042, 0.9124], ["O", 0.8886, 0.1943, 0.1123], ["O", 0.3629, 0.6531, 0.1979], ["O", 0.9198, 0.597, 0.0023], ["O", 0.392, 0.1711, 0.7342], ["O", 0.5134, 0.0143, 0.6302], ["O", 0.0176, 0.2665, 0.8906], ["O", 0.6255, 0.5998, 0.4853], ["Tb", 0.0194, 0.8952, 0.8478], ["O", 0.8833, 0.9423, 0.288], ["O", 0.6104, 0.9468, 0.9669], ["Tb", 0.9472, 0.9842, 0.1147], ["Tb", 0.3715, 0.3654, 0.3818], ["O", 0.2512, 0.2945, 0.2293], ["O", 0.7998, 0.5832, 0.3727], ["O", 0.7217, 0.4616, 0.0672], ["O", 0.1753, 0.7621, 0.5101], ["O", 0.4728, 0.4264, 0.1821], ["O", 0.2821, 0.9646, 0.5778], ["O", 0.675, 0.4997, 0.8315], ["O", 0.4143, 0.2357, 0.0751], ["O", 0.6027, 0.6576, 0.2158], ["O", 0.3899, 0.9903, 0.9834], ["O", 0.3171, 0.4317, 0.009], ["Si", 0.4343, 0.3745, 0.0549], ["Si", 0.5161, 0.1447, 0.6782], ["O", 0.1921, 0.1981, 0.0298], ["O", 0.4162, 0.8058, 0.8304], ["O", 0.8158, 0.6399, 0.6156], ["O", 0.4787, 0.6383, 0.0072], ["Si", 0.6048, 0.23, 0.455], ["O", 0.1814, 0.1298, 0.8016], ["Si", 0.9743, 0.3373, 0.7711], ["Si", 0.4936, 0.6255, 0.5299], ["Tb", 0.2188, 0.501, 0.1435], ["Si", 0.7277, 0.8676, 0.9767], ["O", 0.924, 0.4515, 0.8295], ["O", 0.0834, 0.9553, 0.4257], ["O", 0.0667, 0.9156, 0.634], ["O", 0.9365, 0.1832, 0.3421], ["Si", 0.7597, 0.5671, 0.5104], ["O", 0.0324, 0.0559, 0.9611], ["O", 0.9072, 0.7966, 0.4441], ["Tb", 0.9113, 0.2752, 0.5147], ["Tb", 0.6477, 0.4705, 0.2507], ["O", 0.9769, 0.7309, 0.7681]]}, "structure_after_r2scan": {"lattice_angstrom": [[11.561, 0.017, -0.316], [0.017, 11.555, 0.116], [-0.316, 0.116, 11.469]], "sites_fractional": [["Si", 0.6251, 0.044, 0.2863], ["O", 0.8156, 0.9598, 0.926], ["O", 0.7335, 0.213, 0.5111], ["Si", 0.99, 0.0357, 0.6115], ["O", 0.2458, 0.837, 0.1848], ["O", 0.7713, 0.4347, 0.5424], ["O", 0.0737, 0.3551, 0.6722], ["Tb", 0.4466, 0.9557, 0.4815], ["O", 0.4171, 0.5547, 0.4297], ["O", 0.7038, 0.7606, 0.8799], ["O", 0.4992, 0.6116, 0.6514], ["O", 0.1028, 0.0213, 0.211], ["O", 0.4489, 0.7656, 0.4699], ["O", 0.644, 0.1698, 0.7618], ["Tb", 0.8374, 0.6319, 0.8174], ["Si", 0.9317, 0.935, 0.4103], ["Tb", 0.1315, 0.1702, 0.3539], ["O", 0.5328, 0.3679, 0.9525], ["Si", 0.1494, 0.4612, 0.4673], ["Tb", 0.2314, 0.239, 0.6435], ["O", 0.7197, 0.1445, 0.2622], ["Si", 0.8396, 0.2176, 0.2412], ["Si", 0.1102, 0.1605, 0.9222], ["O", 0.0708, 0.3526, 0.4133], ["Tb", 0.762, 0.7734, 0.2833], ["O", 0.8232, 0.3564, 0.2726], ["O", 0.7624, 0.8393, 0.1027], ["O", 0.3116, 0.0727, 0.2133], ["O", 0.259, 0.4163, 0.5459], ["Tb", 0.6918, 0.3503, 0.6967], ["Tb", 0.8223, 0.1379, 0.8577], ["O", 0.5292, 0.2414, 0.5795], ["O", 0.2877, 0.2043, 0.4653], ["O", 0.8843, 0.0146, 0.5136], ["Si", 0.2946, 0.1927, 0.1355], ["Si", 0.6624, 0.4151, 0.9451], ["O", 0.061, 0.1483, 0.5652], ["Tb", 0.0071, 0.7121, 0.5848], ["O", 0.5665, 0.3379, 0.3841], ["O", 0.9308, 0.0471, 0.733], ["O", 0.8698, 0.2743, 0.7079], ["Tb", 0.5285, 0.6782, 0.8276], ["Si", 0.4921, 0.6727, 0.1344], ["O", 0.1414, 0.6484, 0.0547], ["O", 0.0424, 0.4335, 0.1502], ["Si", 0.2274, 0.9608, 0.2377], ["Si", 0.499, 0.9465, 0.0634], ["Tb", 0.3318, 0.9768, 0.7987], ["Tb", 0.9112, 0.4011, 0.0197], ["O", 0.4803, 0.8163, 0.1205], ["Si", 0.0059, 0.6867, 0.0728], ["O", 0.198, 0.522, 0.3437], ["O", 0.547, 0.0312, 0.1663], ["Tb", 0.2887, 0.7821, 0.0016], ["Tb", 0.9695, 0.5109, 0.3013], ["Si", 0.1785, 0.9065, 0.5103], ["O", 0.6453, 0.9177, 0.3445], ["Tb", 0.2947, 0.7054, 0.3518], ["O", 0.9967, 0.8212, 0.0266], ["O", 0.9684, 0.6783, 0.2088], ["O", 0.2698, 0.9307, 0.3787], ["O", 0.1906, 0.8881, 0.8791], ["O", 0.5498, 0.1092, 0.3912], ["O", 0.0466, 0.5484, 0.4979], ["O", 0.7508, 0.315, 0.9017], ["O", 0.875, 0.1964, 0.1082], ["O", 0.3668, 0.6381, 0.1865], ["O", 0.9169, 0.6021, 0.9985], ["O", 0.3999, 0.1676, 0.743], ["O", 0.5188, 0.009, 0.6471], ["O", 0.0199, 0.2754, 0.8909], ["O", 0.6312, 0.6201, 0.4749], ["Tb", 0.0133, 0.8973, 0.8437], ["O", 0.8723, 0.9477, 0.2826], ["O", 0.5964, 0.9389, 0.9661], ["Tb", 0.9342, 0.9801, 0.11], ["Tb", 0.3723, 0.3644, 0.3903], ["O", 0.2585, 0.2896, 0.2321], ["O", 0.8049, 0.5828, 0.37], ["O", 0.722, 0.4552, 0.0681], ["O", 0.1755, 0.7666, 0.4974], ["O", 0.4777, 0.4194, 0.1738], ["O", 0.2834, 0.9637, 0.5911], ["O", 0.6652, 0.5045, 0.8309], ["O", 0.4131, 0.2264, 0.0774], ["O", 0.6082, 0.6473, 0.2167], ["O", 0.3776, 0.9782, 0.9982], ["O", 0.3141, 0.4205, 0.0003], ["Si", 0.4344, 0.3647, 0.0488], ["Si", 0.5229, 0.1406, 0.6902], ["O", 0.1878, 0.19, 0.0384], ["O", 0.3962, 0.8003, 0.8382], ["O", 0.8254, 0.6391, 0.6104], ["O", 0.4882, 0.6262, 0.0037], ["Si", 0.6046, 0.2246, 0.4605], ["O", 0.1801, 0.1328, 0.8096], ["Si", 0.9802, 0.3483, 0.7667], ["Si", 0.4979, 0.6355, 0.5145], ["Tb", 0.2232, 0.4915, 0.1382], ["Si", 0.719, 0.8681, 0.9693], ["O", 0.9263, 0.4611, 0.8207], ["O", 0.0723, 0.9681, 0.4213], ["O", 0.0722, 0.9168, 0.6266], ["O", 0.9374, 0.1776, 0.3405], ["Si", 0.7616, 0.5707, 0.5047], ["O", 0.0128, 0.0676, 0.9549], ["O", 0.9058, 0.8009, 0.4416], ["Tb", 0.9094, 0.281, 0.5082], ["Tb", 0.6504, 0.4606, 0.2522], ["O", 0.9795, 0.7318, 0.7677]]}, "run_times": ["r²SCAN and HSE06 on the channel in our DFT code, 2 runs (3 to 12 atoms): 24 to 45 s each on 16 vCPUs (AMD EPYC, Intel Xeon).", "melt, quench and vibrations of the glass with PET-MAD, 6 runs (110 atoms): 1,655 to 3,302 s each on 4 vCPUs (AMD EPYC).", "r²SCAN relaxation of the glass in our DFT code, 6 runs (110 atoms): 213 to 869 s each on 16 vCPUs (AMD EPYC, Intel Xeon).", "levels of the glass in our DFT code, once with HSE06 and twice with dielectric-dependent PBE0, 6 runs (110 atoms): 219 to 631 s each on 16 vCPUs (AMD EPYC, Intel Xeon).", "melt and quench of the film with PET-MAD, 16 runs (133 atoms): 853 to 1,870 s each on 4 vCPUs (AMD EPYC, Intel Xeon).", "relaxation of the sheet on the film with PET-MAD and D3, 16 runs (169 atoms): 360 to 782 s each on 4 vCPUs (AMD EPYC).", "r²SCAN+rVV10 relaxation of the stack in our DFT code, 16 runs (169 atoms): 88 to 264 s each on 16 vCPUs (AMD EPYC, Intel Xeon)."]}